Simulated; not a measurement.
{"material": "amorphous Ta₇₁Hf₁₇Zr₁₂ oxide", "nominal_atomic_percent": {"Hf": 5.07, "O": 70.19, "Ta": 21.16, "Zr": 3.58}, "how_its_cells_were_made": "The learned potential PET-MAD-S 1.6 cooled 6 melts of about 100 atoms (starting temperature 4300 to 4500 K) at 95 to 99 K/ps, with its pressure corrected to DFT's, to 45% of their starting temperature, and then to 300 K in a few ps. VASP, in r²SCAN+rVV10 without spin, then relaxed each glass's atoms and volume at 0 K. Springs kept the hot anions from pairing. So fast a quench leaves more disorder than a real glass has, and the composition may really crystallise or unmix.", "cell": "Number 6 of 6. One cell's values scatter about the glass's.", "atoms_in_the_cell": {"Hf": 5, "O": 68, "Ta": 20, "Zr": 4}, "structure": {"method": "A learned potential's quench, last relaxed in r²SCAN+rVV10 by our DFT code.", "cubic_cell_side_angstrom": 10.879, "positions_angstrom": {"Hf": [[0.92, 10.67, 1.73], [8.85, 1.88, 1.88], [8.92, 8.8, 6.88], [2.69, 8.87, 7.25], [5.86, 2.82, 6.19]], "O": [[9.88, 2.08, 8.62], [2.59, 2.19, 0.84], [4.17, 3.74, 10.23], [1.81, 10.46, 8.28], [8.03, 6.49, 10.52], [6.42, 3.92, 4.32], [5.04, 6.27, 4.62], [1.52, 3.05, 4.54], [9.15, 4.72, 6.47], [4.07, 0.68, 9.86], [2.76, 5.23, 5.16], [8.23, 3.8, 2.49], [5.5, 2.2, 1.15], [6.68, 4.24, 10.4], [5.83, 6.27, 9.02], [1.6, 0.47, 3.52], [4.02, 7.3, 2.06], [8.43, 8.82, 10.44], [2.29, 8.73, 3.23], [9.38, 1.63, 3.85], [5.31, 10.37, 1.68], [0.64, 5.0, 7.94], [2.65, 1.07, 6.26], [2.93, 10.28, 1.39], [1.18, 4.13, 10.54], [8.84, 10.72, 6.16], [10.51, 7.44, 6.81], [8.32, 7.16, 8.02], [1.44, 9.31, 5.78], [0.73, 0.26, 10.49], [2.93, 5.96, 10.81], [6.88, 1.61, 3.26], [8.93, 4.62, 8.98], [5.94, 8.58, 10.76], [8.02, 2.7, 5.82], [7.77, 10.05, 3.57], [8.67, 8.1, 2.03], [10.64, 6.91, 9.57], [8.05, 0.36, 0.95], [4.52, 7.89, 6.64], [4.19, 10.29, 7.49], [6.18, 8.12, 2.9], [10.04, 9.57, 8.42], [8.08, 6.08, 4.27], [6.88, 9.2, 7.98], [1.81, 2.15, 8.91], [2.02, 8.19, 9.13], [10.77, 1.54, 1.45], [6.82, 5.72, 1.81], [2.35, 6.87, 7.05], [6.28, 0.74, 5.82], [7.16, 8.39, 5.58], [4.53, 9.67, 4.44], [1.85, 4.77, 2.31], [4.46, 4.42, 2.27], [10.27, 4.37, 4.07], [0.25, 8.82, 0.47], [3.65, 5.2, 8.19], [3.94, 1.42, 2.93], [9.79, 5.77, 1.15], [0.66, 6.73, 4.07], [4.48, 2.53, 7.72], [10.65, 9.64, 2.95], [5.54, 4.77, 6.81], [9.56, 8.45, 4.84], [9.18, 3.13, 0.27], [4.38, 2.69, 4.83], [6.86, 3.02, 8.16]], "Ta": [[4.08, 0.97, 0.81], [0.62, 9.53, 9.49], [2.8, 4.26, 0.64], [8.45, 4.25, 4.44], [7.97, 7.99, 3.9], [2.64, 1.62, 4.51], [8.11, 4.78, 0.63], [9.94, 6.01, 7.82], [8.03, 0.66, 4.72], [6.91, 7.81, 9.38], [3.16, 1.18, 8.17], [0.69, 8.61, 4.23], [4.02, 6.02, 6.36], [5.4, 4.35, 8.94], [8.7, 3.23, 7.79], [5.29, 6.15, 2.79], [5.39, 2.73, 3.02], [9.65, 7.47, 0.35], [4.13, 9.14, 2.71], [1.25, 4.91, 4.02]], "Zr": [[0.24, 2.32, 10.3], [5.66, 9.67, 6.31], [1.94, 6.07, 9.02], [7.21, 9.52, 1.24]]}}, "density": {"method": "The volume that VASP's r²SCAN+rVV10 gave after the learned potential's quench.", "known_error": "It was 4% from the measured density (root mean square) in 45 oxide glasses and dense films.", "g_per_cm3": 7.69}, "thermal_conductivity": {"method": "Calculated by the harmonic theory of Allen and Feldman, in r²SCAN+rVV10 without spin, by our plane-wave PAW DFT code. That relaxed the cell's atoms again at its volume, to 0.003 eV/Å, and found its force constants by perturbation theory, at 500 eV and Γ. They were interpolated to 4×4×4 wavevectors, with the long-ranged forces of the Born charges. A mode's diffusivity sums its couplings to the others by the heat flux, and we gave that sum's delta function a Gaussian's standard deviation of 1.1 meV, which is four spacings of the lower half of the modes. The modes have Bose–Einstein statistics, and the structure is frozen at every temperature. Anharmonicity, the long free paths of sound waves, any electrons' heat and a film's interfaces are left out.", "known_error": "It usually reads low, and it failed its check on films. For about 55 bulk oxide glasses at room temperature, it gave a median 0.8 of the measured value, and 0.65 to 1.1 for eight in ten. About a quarter of those were measured as diffusivities, which we multiplied by our own heat capacities. For 19 oxide and nitride films the median was 0.8 too, but that range was 0.5 to 1.6, and it predicted the changes between one laboratory's films no better than assuming none. In–Zn and In–Ga–Zn oxides read 0.45 to 0.75, and no oxide of Hf or Zr could be checked. Other temperatures are nearly unchecked, and the cold values can be much lower still, as Si₃N₄'s was at 100 K.", "cautions": ["Some of these results are doubtful; see the notes after them."], "at_300_k_w_per_m_k": 0.774, "along_x_y_and_z_at_300_k_w_per_m_k": [0.712, 0.779, 0.83], "by_temperature_w_per_m_k": {"100 K": 0.395, "150 K": 0.535, "200 K": 0.639, "250 K": 0.716, "300 K": 0.774, "400 K": 0.848, "500 K": 0.892, "600 K": 0.919}, "notes_on_the_results": {"cautions": ["In this cell, some interpolated modes away from Γ are imaginary, and are left out."]}}, "dielectric_response": {"method": "Perturbation theory in r²SCAN+rVV10 by our DFT code, on a shifted 2×2×2 mesh, with the ions' part from the harmonic modes at Γ. One soft mode can dominate that part in a cell.", "known_error": "These weren't themselves checked against measurements. In 356 oxide cells both constants were a median 2% above those of a method in VASP, whose static constant erred by about 25% against measured oxides. That one was 1.6 to 1.8 times too high for five of nine films with much La or Zr, and only 0.4 to 0.6 of the four highest measured constants, those of Nb₂O₅, SrTa₂O₆, LaLuO₃ and a bismuth borate.", "electronic_dielectric_constant": 4.41, "static_dielectric_constant": 22.2, "mean_born_charges_e": {"Hf": 5.08, "O": -2.5, "Ta": 6.13, "Zr": 5.48}}, "run_times": ["r²SCAN+rVV10 relaxation, perturbation theory with a field and Allen–Feldman sums in our DFT code (97 atoms): 541 s on 16 vCPUs (AMD EPYC)."]}